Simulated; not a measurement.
{"material": "amorphous Sc₀.₇Nb₀.₃O₁.₈ on GaN", "family": "amorphous insulators on GaN and silicon carbide", "design": {"channel": "GaN", "host": "Sc", "guest": "Nb", "share": 0.3, "nitrogen": 0}, "what": "one periodic stack of amorphous Sc₀.₇Nb₀.₃O₁.₈ and GaN(0001), with two interfaces", "formula": "Ga120Nb12Sc28H18N120O81", "method": "Quenched from the melt with the learned potential PET-MAD, and partly relaxed in r²SCAN with the channel's inner planes held. The barriers use this stack's line-up, HSE06 edges for the channel, and dielectric-dependent PBE0 edges for the vibrating glass. The channel is two mirrored halves, whose backs are capped with hydrogen and face each other across a gap.", "check_against_measurements": {"summary": "Barriers for holes were compared with 18 photoemission values from three groups, mostly of simple oxides on GaN. A change of insulator within one group's values was 0.63 eV off, against 1.03 eV for predicting no change, but among the metal oxides alone it was hardly better than predicting no change. Barriers for electrons failed the same check (1.6 eV off, no better than no change), and oxynitrides, the interface's own dipole and the other properties are unchecked.", "properties": {"barrier for holes": {"bar": "missed, with an error in a change of 0.63 eV, where 0.5 was allowed and predicting no change gives 1.03", "least_change_taken_as_resolved": "0.65 eV"}}, "failed": {"barrier for electrons": "an error in a change of 1.63 eV, against a bar of 0.50 and 1.60 for predicting no change"}}, "known_limit": "Against 12 measured cases on GaN and SiC, ten of this method's conduction edges were within about 0.8 eV, as often high as low. MgO's was about 3 eV too low, and that of an oxide of Al and Ti 1.5 eV too high. So a change in the barrier for electrons between insulators was no better than predicting none.", "caveats": ["By our own rule, a cell is partly crystallised if its cations' strongest Bragg peak is over half a perfect crystal's. Glassy ones have 0.15 to 0.4 of it, and some lie between.", "The hybrid's gaps of these glasses can miss those of real films by about 2 eV either way. Silica's is 9.9 eV against a measured 8.9 (Afanas'ev and Stesmans, 2000), and MgO's barriers on GaN are 2.3 eV for holes and 0.1 for electrons, against a measured 1.2 and 2.8 (Supardan and colleagues, 2019)."], "quench_ps": 13.8, "partly_crystallised": false, "strongest_bragg_peak_of_the_cations": 0.424, "barriers_ev": {"electrons": 1.096, "holes": 1.198}, "r2scan_gap_at_one_k_point_ev": 2.31, "largest_force_left_ev_angstrom": 0.084, "structure_from_learned_potential": {"lattice_angstrom": [[9.567, 5.524, 0.0], [-9.567, 5.524, 0.0], [0.0, 0.0, 46.926]], "sites_fractional": [["Ga", 0.0053, 0.5037, 0.5978], ["Ga", 0.1704, 0.8343, 0.6005], ["Ga", 0.001, 0.9986, 0.5981], ["Ga", 0.1682, 0.3319, 0.5962], ["Ga", 0.3356, 0.6695, 0.598], ["Ga", 0.3369, 0.1663, 0.5972], ["Ga", 0.5036, 0.5003, 0.5967], ["Ga", 0.6698, 0.8332, 0.5974], ["Ga", 0.503, 0.0005, 0.5997], ["Ga", 0.6708, 0.3327, 0.598], ["Ga", 0.8352, 0.6653, 0.5967], ["Ga", 0.8351, 0.1644, 0.5988], ["N", 0.1709, 0.67, 0.5841], ["N", 0.3366, 0.9992, 0.5848], ["N", 0.1688, 0.1641, 0.5837], ["N", 0.3364, 0.5022, 0.5841], ["N", 0.5037, 0.8349, 0.5849], ["N", 0.5038, 0.3334, 0.5842], ["N", 0.6691, 0.6674, 0.5836], ["N", 0.8353, 0.9987, 0.584], ["N", 0.6685, 0.1655, 0.5847], ["N", 0.8356, 0.4989, 0.5839], ["N", 0.0035, 0.8328, 0.5852], ["N", 0.0005, 0.3332, 0.5848], ["Ga", 0.1673, 0.6677, 0.5428], ["Ga", 0.3337, 0.9993, 0.5432], ["Ga", 0.167, 0.166, 0.5424], ["Ga", 0.3338, 0.5008, 0.5425], ["Ga", 0.5005, 0.8339, 0.543], ["Ga", 0.5006, 0.3332, 0.5425], ["Ga", 0.667, 0.667, 0.5422], ["Ga", 0.8337, 1.0, 0.5426], ["Ga", 0.6665, 0.1661, 0.543], ["Ga", 0.8336, 0.4996, 0.5425], ["Ga", 0.0013, 0.8336, 0.5431], ["Ga", 0.9993, 0.3331, 0.5429], ["N", 0.0, 0.5, 0.5289], ["N", 0.1667, 0.8333, 0.5289], ["N", 0.0, 0.0, 0.5289], ["N", 0.1667, 0.3333, 0.5289], ["N", 0.3333, 0.6667, 0.5289], ["N", 0.3333, 0.1667, 0.5289], ["N", 0.5, 0.5, 0.5289], ["N", 0.6667, 0.8333, 0.5289], ["N", 0.5, 0.0, 0.5289], ["N", 0.6667, 0.3333, 0.5289], ["N", 0.8333, 0.6667, 0.5289], ["N", 0.8333, 0.1667, 0.5289], ["Ga", 0.0, 0.5, 0.4872], ["Ga", 0.1667, 0.8333, 0.4872], ["Ga", 0.0, 0.0, 0.4872], ["Ga", 0.1667, 0.3333, 0.4872], ["Ga", 0.3333, 0.6667, 0.4872], ["Ga", 0.3333, 0.1667, 0.4872], ["Ga", 0.5, 0.5, 0.4872], ["Ga", 0.6667, 0.8333, 0.4872], ["Ga", 0.5, 0.0, 0.4872], ["Ga", 0.6667, 0.3333, 0.4872], ["Ga", 0.8333, 0.6667, 0.4872], ["Ga", 0.8333, 0.1667, 0.4872], ["N", 0.1667, 0.6667, 0.4736], ["N", 0.3333, 1.0, 0.4736], ["N", 0.1667, 0.1667, 0.4736], ["N", 0.3333, 0.5, 0.4736], ["N", 0.5, 0.8333, 0.4736], ["N", 0.5, 0.3333, 0.4736], ["N", 0.6667, 0.6667, 0.4736], ["N", 0.8333, 1.0, 0.4736], ["N", 0.6667, 0.1667, 0.4736], ["N", 0.8333, 0.5, 0.4736], ["N", 0.0, 0.8333, 0.4736], ["N", 1.0, 0.3333, 0.4736], ["Ga", 0.1667, 0.6667, 0.4319], ["Ga", 0.3333, 1.0, 0.4319], ["Ga", 0.1667, 0.1667, 0.4319], ["Ga", 0.3333, 0.5, 0.4319], ["Ga", 0.5, 0.8333, 0.4319], ["Ga", 0.5, 0.3333, 0.4319], ["Ga", 0.6667, 0.6667, 0.4319], ["Ga", 0.8333, 1.0, 0.4319], ["Ga", 0.6667, 0.1667, 0.4319], ["Ga", 0.8333, 0.5, 0.4319], ["Ga", 0.0, 0.8333, 0.4319], ["Ga", 1.0, 0.3333, 0.4319], ["N", 0.0, 0.5, 0.4182], ["N", 0.1667, 0.8333, 0.4182], ["N", 0.0, 0.0, 0.4182], ["N", 0.1667, 0.3333, 0.4182], ["N", 0.3333, 0.6667, 0.4182], ["N", 0.3333, 0.1667, 0.4182], ["N", 0.5, 0.5, 0.4182], ["N", 0.6667, 0.8333, 0.4182], ["N", 0.5, 0.0, 0.4182], ["N", 0.6667, 0.3333, 0.4182], ["N", 0.8333, 0.6667, 0.4182], ["N", 0.8333, 0.1667, 0.4182], ["Ga", 0.0, 0.5, 0.3765], ["Ga", 0.1667, 0.8333, 0.3765], ["Ga", 0.0, 0.0, 0.3765], ["Ga", 0.1667, 0.3333, 0.3765], ["Ga", 0.3333, 0.6667, 0.3765], ["Ga", 0.3333, 0.1667, 0.3765], ["Ga", 0.5, 0.5, 0.3765], ["Ga", 0.6667, 0.8333, 0.3765], ["Ga", 0.5, 0.0, 0.3765], ["Ga", 0.6667, 0.3333, 0.3765], ["Ga", 0.8333, 0.6667, 0.3765], ["Ga", 0.8333, 0.1667, 0.3765], ["N", 0.1667, 0.6667, 0.3629], ["N", 0.3333, 1.0, 0.3629], ["N", 0.1667, 0.1667, 0.3629], ["N", 0.3333, 0.5, 0.3629], ["N", 0.5, 0.8333, 0.3629], ["N", 0.5, 0.3333, 0.3629], ["N", 0.6667, 0.6667, 0.3629], ["N", 0.8333, 1.0, 0.3629], ["N", 0.6667, 0.1667, 0.3629], ["N", 0.8333, 0.5, 0.3629], ["N", 0.0, 0.8333, 0.3629], ["N", 1.0, 0.3333, 0.3629], ["H", 0.3333, 1.0, 0.3412], ["H", 0.1667, 0.1667, 0.3412], ["H", 0.3333, 0.5, 0.3412], ["H", 0.5, 0.8333, 0.3412], ["H", 0.6667, 0.6667, 0.3412], ["H", 0.6667, 0.1667, 0.3412], ["H", 0.8333, 0.5, 0.3412], ["H", 0.0, 0.8333, 0.3412], ["H", 1.0, 0.3333, 0.3412], ["Ga", 0.0017, 0.5015, 0.9991], ["Ga", 0.1645, 0.8309, 0.0001], ["Ga", 0.9998, 0.0022, 0.9991], ["Ga", 0.1663, 0.3338, 0.9993], ["Ga", 0.3304, 0.6647, 0.0012], ["Ga", 0.3329, 0.1665, 0.9993], ["Ga", 0.498, 0.499, 0.0005], ["Ga", 0.6718, 0.8351, 0.0001], ["Ga", 0.5008, 0.0011, 0.0065], ["Ga", 0.667, 0.3354, 0.9997], ["Ga", 0.8352, 0.6677, 0.9995], ["Ga", 0.8428, 0.1666, 0.9998], ["N", 0.166, 0.6672, 0.0143], ["N", 0.3319, 0.9976, 0.0139], ["N", 0.1665, 0.1669, 0.013], ["N", 0.334, 0.5013, 0.0143], ["N", 0.5013, 0.8329, 0.013], ["N", 0.5002, 0.3333, 0.0141], ["N", 0.6667, 0.6658, 0.0133], ["N", 0.8341, 0.9971, 0.0151], ["N", 0.6713, 0.1677, 0.0124], ["N", 0.8346, 0.5004, 0.0135], ["N", 0.0007, 0.8346, 0.0136], ["N", 0.003, 0.3379, 0.0137], ["Ga", 0.1659, 0.6664, 0.0554], ["Ga", 0.3313, 0.9997, 0.056], ["Ga", 0.1661, 0.1665, 0.0548], ["Ga", 0.3333, 0.4994, 0.0555], ["Ga", 0.5004, 0.8316, 0.0558], ["Ga", 0.5001, 0.3336, 0.0552], ["Ga", 0.667, 0.6663, 0.055], ["Ga", 0.8341, 0.9994, 0.0557], ["Ga", 0.6696, 0.1689, 0.0555], ["Ga", 0.8342, 0.5007, 0.0549], ["Ga", 0.9996, 0.8334, 0.055], ["Ga", 0.0013, 0.3347, 0.0551], ["N", 0.0, 0.5, 0.069], ["N", 0.1667, 0.8333, 0.069], ["N", 0.0, 0.0, 0.069], ["N", 0.1667, 0.3333, 0.069], ["N", 0.3333, 0.6667, 0.069], ["N", 0.3333, 0.1667, 0.069], ["N", 0.5, 0.5, 0.069], ["N", 0.6667, 0.8333, 0.069], ["N", 0.5, 0.0, 0.069], ["N", 0.6667, 0.3333, 0.069], ["N", 0.8333, 0.6667, 0.069], ["N", 0.8333, 0.1667, 0.069], ["Ga", 0.0, 0.5, 0.1107], ["Ga", 0.1667, 0.8333, 0.1107], ["Ga", 0.0, 0.0, 0.1107], ["Ga", 0.1667, 0.3333, 0.1107], ["Ga", 0.3333, 0.6667, 0.1107], ["Ga", 0.3333, 0.1667, 0.1107], ["Ga", 0.5, 0.5, 0.1107], ["Ga", 0.6667, 0.8333, 0.1107], ["Ga", 0.5, 0.0, 0.1107], ["Ga", 0.6667, 0.3333, 0.1107], ["Ga", 0.8333, 0.6667, 0.1107], ["Ga", 0.8333, 0.1667, 0.1107], ["N", 0.1667, 0.6667, 0.1243], ["N", 0.3333, 1.0, 0.1243], ["N", 0.1667, 0.1667, 0.1243], ["N", 0.3333, 0.5, 0.1243], ["N", 0.5, 0.8333, 0.1243], ["N", 0.5, 0.3333, 0.1243], ["N", 0.6667, 0.6667, 0.1243], ["N", 0.8333, 1.0, 0.1243], ["N", 0.6667, 0.1667, 0.1243], ["N", 0.8333, 0.5, 0.1243], ["N", 0.0, 0.8333, 0.1243], ["N", 1.0, 0.3333, 0.1243], ["Ga", 0.1667, 0.6667, 0.166], ["Ga", 0.3333, 1.0, 0.166], ["Ga", 0.1667, 0.1667, 0.166], ["Ga", 0.3333, 0.5, 0.166], ["Ga", 0.5, 0.8333, 0.166], ["Ga", 0.5, 0.3333, 0.166], ["Ga", 0.6667, 0.6667, 0.166], ["Ga", 0.8333, 1.0, 0.166], ["Ga", 0.6667, 0.1667, 0.166], ["Ga", 0.8333, 0.5, 0.166], ["Ga", 0.0, 0.8333, 0.166], ["Ga", 1.0, 0.3333, 0.166], ["N", 0.0, 0.5, 0.1797], ["N", 0.1667, 0.8333, 0.1797], ["N", 0.0, 0.0, 0.1797], ["N", 0.1667, 0.3333, 0.1797], ["N", 0.3333, 0.6667, 0.1797], ["N", 0.3333, 0.1667, 0.1797], ["N", 0.5, 0.5, 0.1797], ["N", 0.6667, 0.8333, 0.1797], ["N", 0.5, 0.0, 0.1797], ["N", 0.6667, 0.3333, 0.1797], ["N", 0.8333, 0.6667, 0.1797], ["N", 0.8333, 0.1667, 0.1797], ["Ga", 0.0, 0.5, 0.2214], ["Ga", 0.1667, 0.8333, 0.2214], ["Ga", 0.0, 0.0, 0.2214], ["Ga", 0.1667, 0.3333, 0.2214], ["Ga", 0.3333, 0.6667, 0.2214], ["Ga", 0.3333, 0.1667, 0.2214], ["Ga", 0.5, 0.5, 0.2214], ["Ga", 0.6667, 0.8333, 0.2214], ["Ga", 0.5, 0.0, 0.2214], ["Ga", 0.6667, 0.3333, 0.2214], ["Ga", 0.8333, 0.6667, 0.2214], ["Ga", 0.8333, 0.1667, 0.2214], ["N", 0.1667, 0.6667, 0.235], ["N", 0.3333, 1.0, 0.235], ["N", 0.1667, 0.1667, 0.235], ["N", 0.3333, 0.5, 0.235], ["N", 0.5, 0.8333, 0.235], ["N", 0.5, 0.3333, 0.235], ["N", 0.6667, 0.6667, 0.235], ["N", 0.8333, 1.0, 0.235], ["N", 0.6667, 0.1667, 0.235], ["N", 0.8333, 0.5, 0.235], ["N", 0.0, 0.8333, 0.235], ["N", 1.0, 0.3333, 0.235], ["H", 0.3333, 1.0, 0.2568], ["H", 0.1667, 0.1667, 0.2568], ["H", 0.3333, 0.5, 0.2568], ["H", 0.5, 0.8333, 0.2568], ["H", 0.6667, 0.6667, 0.2568], ["H", 0.6667, 0.1667, 0.2568], ["H", 0.8333, 0.5, 0.2568], ["H", 0.0, 0.8333, 0.2568], ["H", 1.0, 0.3333, 0.2568], ["O", 0.5888, 0.6807, 0.796], ["O", 0.1883, 0.8435, 0.6395], ["Sc", 0.7125, 0.1735, 0.8268], ["O", 0.7262, 0.1174, 0.9245], ["O", 0.4519, 0.3471, 0.7346], ["Sc", 0.6215, 0.7655, 0.7563], ["Sc", 0.4336, 0.5132, 0.7179], ["O", 0.0116, 0.6679, 0.9157], ["O", 0.9988, 0.0123, 0.6373], ["O", 0.144, 0.0709, 0.7508], ["Sc", 0.8227, 0.0076, 0.9373], ["O", 0.8075, 0.7985, 0.6863], ["O", 0.9481, 0.7795, 0.8667], ["O", 0.0067, 0.5208, 0.9596], ["Sc", 0.8411, 0.0029, 0.6631], ["Sc", 0.3439, 0.9939, 0.8853], ["Nb", 0.8261, 0.8563, 0.8731], ["Sc", 0.85, 0.4899, 0.6606], ["O", 0.3123, 0.8101, 0.9109], ["O", 0.1879, 0.3297, 0.6349], ["O", 0.3395, 0.6718, 0.6379], ["O", 0.6539, 0.4187, 0.7964], ["O", 0.5087, 0.087, 0.81], ["O", 0.3578, 0.1595, 0.962], ["O", 0.3353, 0.8322, 0.6844], ["O", 0.9555, 0.7584, 0.747], ["Nb", 0.2423, 0.6595, 0.758], ["O", 0.2815, 0.8404, 0.7543], ["Sc", 0.4873, 0.8056, 0.8931], ["O", 0.5023, 0.6477, 0.682], ["O", 0.6737, 0.9911, 0.6834], ["O", 0.7554, 0.5374, 0.8538], ["Sc", 0.2525, 0.2044, 0.7193], ["O", 0.0476, 0.8972, 0.8041], ["Sc", 0.6797, 0.1604, 0.6648], ["O", 0.0171, 0.1743, 0.6861], ["O", 0.1687, 0.9717, 0.9077], ["O", 0.8357, 0.6685, 0.9598], ["O", 0.6745, 0.82, 0.6383], ["O", 0.9615, 0.0124, 0.8567], ["O", 0.9711, 0.6342, 0.6885], ["Sc", 0.8025, 0.1035, 0.7629], ["O", 0.0937, 0.5397, 0.7348], ["Sc", 0.9319, 0.4268, 0.7642], ["Nb", 0.6833, 0.6691, 0.6612], ["Nb", 0.3292, 0.474, 0.9327], ["O", 0.3054, 0.6615, 0.9621], ["O", 0.5686, 0.1708, 0.7535], ["O", 0.0149, 0.9771, 0.9599], ["O", 0.193, 0.5182, 0.9145], ["Sc", 0.6004, 0.3998, 0.8788], ["O", 0.7756, 0.4548, 0.7447], ["O", 0.8077, 0.6458, 0.6361], ["Sc", 0.5075, 0.3263, 0.6621], ["Sc", 0.1565, 0.6789, 0.6656], ["O", 0.4865, 0.4027, 0.8423], ["O", 0.3045, 0.1123, 0.8489], ["O", 0.6768, 0.3295, 0.638], ["Sc", 0.933, 0.5828, 0.8736], ["O", 0.396, 0.7781, 0.7987], ["O", 0.4022, 0.2361, 0.7874], ["O", 0.671, 0.3477, 0.9607], ["O", 0.9044, 0.1486, 0.9656], ["Sc", 0.3367, 0.0018, 0.6662], ["Sc", 0.3279, 0.496, 0.6559], ["Nb", 0.6881, 0.1825, 0.8926], ["Sc", 0.1037, 0.9412, 0.8446], ["O", 0.0124, 0.5366, 0.6362], ["O", 0.0577, 0.5548, 0.8507], ["O", 0.2099, 0.3626, 0.9615], ["O", 0.7017, 0.8971, 0.8954], ["O", 0.3427, 0.1683, 0.6371], ["O", 0.8162, 0.1366, 0.6374], ["O", 0.6757, 0.7417, 0.8469], ["Sc", 0.221, 0.6918, 0.8329], ["O", 0.1532, 0.8155, 0.9602], ["O", 0.1706, 0.4989, 0.6817], ["O", 0.6105, 0.9467, 0.7571], ["O", 0.5253, 0.9988, 0.8796], ["O", 0.7956, 0.3917, 0.8979], ["O", 0.6138, 0.2569, 0.8501], ["Sc", 0.6504, 0.559, 0.8233], ["O", 0.8423, 0.9386, 0.7654], ["O", 0.6888, 0.8442, 0.9608], ["O", 0.8304, 0.2533, 0.7908], ["O", 0.4026, 0.6429, 0.7464], ["Nb", 0.0414, 0.8615, 0.9341], ["O", 0.3529, 0.3543, 0.6827], ["Sc", 0.8259, 0.6315, 0.7165], ["O", 0.1204, 0.577, 0.7896], ["Nb", 0.0028, 0.9166, 0.767], ["O", 0.6762, 0.5089, 0.6827], ["O", 0.2169, 0.0669, 0.6883], ["O", 0.8012, 0.1817, 0.8641], ["Nb", 0.5829, 0.3387, 0.7594], ["O", 0.506, 0.9965, 0.6397], ["Nb", 0.4529, 0.2236, 0.8243], ["Sc", 0.8269, 0.4969, 0.9375], ["O", 0.6628, 0.5137, 0.9156], ["O", 0.9207, 0.2695, 0.7386], ["O", 0.8718, 0.3317, 0.6837], ["Nb", 0.1774, 0.6566, 0.9344], ["O", 0.6406, 0.6297, 0.7337], ["O", 0.2254, 0.8527, 0.8526], ["O", 0.5095, 0.503, 0.6366], ["O", 0.516, 0.1744, 0.6819], ["Nb", 0.5472, 0.7902, 0.822], ["Sc", 0.1682, 0.1611, 0.657], ["Sc", 0.4636, 0.9798, 0.7731], ["O", 0.6767, 0.9726, 0.8186], ["Nb", 0.0373, 0.3409, 0.7028], ["O", 0.2033, 0.3574, 0.7249], ["Sc", 0.4963, 0.8326, 0.6656], ["Sc", 0.6646, 0.6724, 0.937], ["O", 0.3638, 0.3568, 0.9121], ["Sc", 0.4893, 0.3043, 0.9386], ["O", 0.865, 0.8351, 0.9157], ["O", 0.4856, 0.6533, 0.9177], ["O", 0.4143, 0.7231, 0.8529], ["O", 0.5107, 0.2059, 0.9027], ["O", 0.4967, 0.5031, 0.9605]]}, "structure_after_r2scan": {"lattice_angstrom": [[9.567, 5.524, 0.0], [-9.567, 5.524, 0.0], [0.0, 0.0, 46.926]], "sites_fractional": [["Ga", 0.0023, 0.5041, 0.5978], ["Ga", 0.1678, 0.8343, 0.6002], ["Ga", 0.9981, 0.9988, 0.598], ["Ga", 0.1657, 0.332, 0.5959], ["Ga", 0.3331, 0.6696, 0.5977], ["Ga", 0.334, 0.166, 0.5972], ["Ga", 0.5007, 0.5003, 0.5966], ["Ga", 0.6673, 0.8332, 0.5972], ["Ga", 0.5004, 0.0006, 0.5996], ["Ga", 0.668, 0.3326, 0.5979], ["Ga", 0.8321, 0.6651, 0.5968], ["Ga", 0.8322, 0.1644, 0.5988], ["N", 0.1683, 0.67, 0.5841], ["N", 0.3343, 0.9994, 0.5848], ["N", 0.1664, 0.1642, 0.5837], ["N", 0.3341, 0.5023, 0.5839], ["N", 0.5016, 0.8353, 0.5848], ["N", 0.5013, 0.3334, 0.5843], ["N", 0.6665, 0.6673, 0.5835], ["N", 0.8327, 0.9989, 0.584], ["N", 0.666, 0.1656, 0.5847], ["N", 0.8328, 0.4991, 0.5839], ["N", 0.0006, 0.8326, 0.5852], ["N", 0.9979, 0.3335, 0.5848], ["Ga", 0.167, 0.6677, 0.5428], ["Ga", 0.3335, 0.9993, 0.5432], ["Ga", 0.1667, 0.1659, 0.5424], ["Ga", 0.3337, 0.5009, 0.5425], ["Ga", 0.5003, 0.8341, 0.543], ["Ga", 0.5004, 0.3332, 0.5426], ["Ga", 0.6668, 0.6671, 0.5422], ["Ga", 0.8334, 0.0001, 0.5426], ["Ga", 0.6663, 0.1661, 0.5431], ["Ga", 0.8332, 0.4996, 0.5426], ["Ga", 0.0009, 0.8335, 0.5432], ["Ga", 0.999, 0.3333, 0.5429], ["N", 0.0, 0.5, 0.5289], ["N", 0.1667, 0.8333, 0.5289], ["N", 0.0, 0.0, 0.5289], ["N", 0.1667, 0.3333, 0.5289], ["N", 0.3333, 0.6667, 0.5289], ["N", 0.3333, 0.1667, 0.5289], ["N", 0.5, 0.5, 0.5289], ["N", 0.6667, 0.8333, 0.5289], ["N", 0.5, 0.0, 0.5289], ["N", 0.6667, 0.3333, 0.5289], ["N", 0.8333, 0.6667, 0.5289], ["N", 0.8333, 0.1667, 0.5289], ["Ga", 0.0, 0.5, 0.4872], ["Ga", 0.1667, 0.8333, 0.4872], ["Ga", 0.0, 0.0, 0.4872], ["Ga", 0.1667, 0.3333, 0.4872], ["Ga", 0.3333, 0.6667, 0.4872], ["Ga", 0.3333, 0.1667, 0.4872], ["Ga", 0.5, 0.5, 0.4872], ["Ga", 0.6667, 0.8333, 0.4872], ["Ga", 0.5, 0.0, 0.4872], ["Ga", 0.6667, 0.3333, 0.4872], ["Ga", 0.8333, 0.6667, 0.4872], ["Ga", 0.8333, 0.1667, 0.4872], ["N", 0.1667, 0.6667, 0.4736], ["N", 0.3333, 1.0, 0.4736], ["N", 0.1667, 0.1667, 0.4736], ["N", 0.3333, 0.5, 0.4736], ["N", 0.5, 0.8333, 0.4736], ["N", 0.5, 0.3333, 0.4736], ["N", 0.6667, 0.6667, 0.4736], ["N", 0.8333, 1.0, 0.4736], ["N", 0.6667, 0.1667, 0.4736], ["N", 0.8333, 0.5, 0.4736], ["N", 0.0, 0.8333, 0.4736], ["N", 1.0, 0.3333, 0.4736], ["Ga", 0.1667, 0.6667, 0.4319], ["Ga", 0.3333, 1.0, 0.4319], ["Ga", 0.1667, 0.1667, 0.4319], ["Ga", 0.3333, 0.5, 0.4319], ["Ga", 0.5, 0.8333, 0.4319], ["Ga", 0.5, 0.3333, 0.4319], ["Ga", 0.6667, 0.6667, 0.4319], ["Ga", 0.8333, 1.0, 0.4319], ["Ga", 0.6667, 0.1667, 0.4319], ["Ga", 0.8333, 0.5, 0.4319], ["Ga", 0.0, 0.8333, 0.4319], ["Ga", 1.0, 0.3333, 0.4319], ["N", 0.0, 0.5, 0.4182], ["N", 0.1667, 0.8333, 0.4182], ["N", 0.0, 0.0, 0.4182], ["N", 0.1667, 0.3333, 0.4182], ["N", 0.3333, 0.6667, 0.4182], ["N", 0.3333, 0.1667, 0.4182], ["N", 0.5, 0.5, 0.4182], ["N", 0.6667, 0.8333, 0.4182], ["N", 0.5, 0.0, 0.4182], ["N", 0.6667, 0.3333, 0.4182], ["N", 0.8333, 0.6667, 0.4182], ["N", 0.8333, 0.1667, 0.4182], ["Ga", 0.0, 0.5, 0.3765], ["Ga", 0.1667, 0.8333, 0.3765], ["Ga", 0.0, 0.0, 0.3765], ["Ga", 0.1667, 0.3333, 0.3765], ["Ga", 0.3333, 0.6667, 0.3765], ["Ga", 0.3333, 0.1667, 0.3765], ["Ga", 0.5, 0.5, 0.3765], ["Ga", 0.6667, 0.8333, 0.3765], ["Ga", 0.5, 0.0, 0.3765], ["Ga", 0.6667, 0.3333, 0.3765], ["Ga", 0.8333, 0.6667, 0.3765], ["Ga", 0.8333, 0.1667, 0.3765], ["N", 0.1667, 0.6667, 0.3629], ["N", 0.3333, 1.0, 0.3629], ["N", 0.1667, 0.1667, 0.3629], ["N", 0.3333, 0.5, 0.3629], ["N", 0.5, 0.8333, 0.3629], ["N", 0.5, 0.3333, 0.3629], ["N", 0.6667, 0.6667, 0.3629], ["N", 0.8333, 1.0, 0.3629], ["N", 0.6667, 0.1667, 0.3629], ["N", 0.8333, 0.5, 0.3629], ["N", 0.0, 0.8333, 0.3629], ["N", 1.0, 0.3333, 0.3629], ["H", 0.3333, 1.0, 0.3412], ["H", 0.1667, 0.1667, 0.3412], ["H", 0.3333, 0.5, 0.3412], ["H", 0.5, 0.8333, 0.3412], ["H", 0.6667, 0.6667, 0.3412], ["H", 0.6667, 0.1667, 0.3412], ["H", 0.8333, 0.5, 0.3412], ["H", 0.0, 0.8333, 0.3412], ["H", 1.0, 0.3333, 0.3412], ["Ga", 0.0, 0.501, 0.9989], ["Ga", 0.1632, 0.8307, 0.9999], ["Ga", 0.999, 0.0014, 0.9991], ["Ga", 0.1658, 0.3339, 0.9994], ["Ga", 0.3288, 0.6645, 0.0009], ["Ga", 0.3319, 0.1665, 0.9993], ["Ga", 0.4968, 0.4992, 0.0003], ["Ga", 0.6705, 0.8356, 0.9998], ["Ga", 0.4999, 0.0013, 0.0062], ["Ga", 0.6653, 0.3353, 0.9996], ["Ga", 0.8338, 0.6674, 0.9992], ["Ga", 0.8413, 0.1666, 0.9994], ["N", 0.1647, 0.6671, 0.0141], ["N", 0.3309, 0.9974, 0.0138], ["N", 0.1654, 0.1668, 0.0131], ["N", 0.3331, 0.5017, 0.0142], ["N", 0.4999, 0.8327, 0.013], ["N", 0.4991, 0.3337, 0.014], ["N", 0.6659, 0.6661, 0.0131], ["N", 0.8338, 0.9976, 0.0148], ["N", 0.6703, 0.168, 0.0125], ["N", 0.8334, 0.5005, 0.0133], ["N", 0.9996, 0.8339, 0.0135], ["N", 0.0021, 0.3374, 0.0136], ["Ga", 0.1656, 0.6663, 0.0553], ["Ga", 0.3311, 0.9996, 0.0558], ["Ga", 0.166, 0.1667, 0.0547], ["Ga", 0.3332, 0.4996, 0.0554], ["Ga", 0.5002, 0.8316, 0.0557], ["Ga", 0.4999, 0.3337, 0.0551], ["Ga", 0.6669, 0.6663, 0.0548], ["Ga", 0.834, 0.9996, 0.0555], ["Ga", 0.6694, 0.1689, 0.0554], ["Ga", 0.834, 0.5008, 0.0548], ["Ga", 0.9994, 0.8334, 0.0549], ["Ga", 0.0011, 0.3347, 0.0549], ["N", 0.0, 0.5, 0.069], ["N", 0.1667, 0.8333, 0.069], ["N", 0.0, 0.0, 0.069], ["N", 0.1667, 0.3333, 0.069], ["N", 0.3333, 0.6667, 0.069], ["N", 0.3333, 0.1667, 0.069], ["N", 0.5, 0.5, 0.069], ["N", 0.6667, 0.8333, 0.069], ["N", 0.5, 0.0, 0.069], ["N", 0.6667, 0.3333, 0.069], ["N", 0.8333, 0.6667, 0.069], ["N", 0.8333, 0.1667, 0.069], ["Ga", 0.0, 0.5, 0.1107], ["Ga", 0.1667, 0.8333, 0.1107], ["Ga", 0.0, 0.0, 0.1107], ["Ga", 0.1667, 0.3333, 0.1107], ["Ga", 0.3333, 0.6667, 0.1107], ["Ga", 0.3333, 0.1667, 0.1107], ["Ga", 0.5, 0.5, 0.1107], ["Ga", 0.6667, 0.8333, 0.1107], ["Ga", 0.5, 0.0, 0.1107], ["Ga", 0.6667, 0.3333, 0.1107], ["Ga", 0.8333, 0.6667, 0.1107], ["Ga", 0.8333, 0.1667, 0.1107], ["N", 0.1667, 0.6667, 0.1243], ["N", 0.3333, 1.0, 0.1243], ["N", 0.1667, 0.1667, 0.1243], ["N", 0.3333, 0.5, 0.1243], ["N", 0.5, 0.8333, 0.1243], ["N", 0.5, 0.3333, 0.1243], ["N", 0.6667, 0.6667, 0.1243], ["N", 0.8333, 1.0, 0.1243], ["N", 0.6667, 0.1667, 0.1243], ["N", 0.8333, 0.5, 0.1243], ["N", 0.0, 0.8333, 0.1243], ["N", 1.0, 0.3333, 0.1243], ["Ga", 0.1667, 0.6667, 0.166], ["Ga", 0.3333, 1.0, 0.166], ["Ga", 0.1667, 0.1667, 0.166], ["Ga", 0.3333, 0.5, 0.166], ["Ga", 0.5, 0.8333, 0.166], ["Ga", 0.5, 0.3333, 0.166], ["Ga", 0.6667, 0.6667, 0.166], ["Ga", 0.8333, 1.0, 0.166], ["Ga", 0.6667, 0.1667, 0.166], ["Ga", 0.8333, 0.5, 0.166], ["Ga", 0.0, 0.8333, 0.166], ["Ga", 1.0, 0.3333, 0.166], ["N", 0.0, 0.5, 0.1797], ["N", 0.1667, 0.8333, 0.1797], ["N", 0.0, 0.0, 0.1797], ["N", 0.1667, 0.3333, 0.1797], ["N", 0.3333, 0.6667, 0.1797], ["N", 0.3333, 0.1667, 0.1797], ["N", 0.5, 0.5, 0.1797], ["N", 0.6667, 0.8333, 0.1797], ["N", 0.5, 0.0, 0.1797], ["N", 0.6667, 0.3333, 0.1797], ["N", 0.8333, 0.6667, 0.1797], ["N", 0.8333, 0.1667, 0.1797], ["Ga", 0.0, 0.5, 0.2214], ["Ga", 0.1667, 0.8333, 0.2214], ["Ga", 0.0, 0.0, 0.2214], ["Ga", 0.1667, 0.3333, 0.2214], ["Ga", 0.3333, 0.6667, 0.2214], ["Ga", 0.3333, 0.1667, 0.2214], ["Ga", 0.5, 0.5, 0.2214], ["Ga", 0.6667, 0.8333, 0.2214], ["Ga", 0.5, 0.0, 0.2214], ["Ga", 0.6667, 0.3333, 0.2214], ["Ga", 0.8333, 0.6667, 0.2214], ["Ga", 0.8333, 0.1667, 0.2214], ["N", 0.1667, 0.6667, 0.235], ["N", 0.3333, 1.0, 0.235], ["N", 0.1667, 0.1667, 0.235], ["N", 0.3333, 0.5, 0.235], ["N", 0.5, 0.8333, 0.235], ["N", 0.5, 0.3333, 0.235], ["N", 0.6667, 0.6667, 0.235], ["N", 0.8333, 1.0, 0.235], ["N", 0.6667, 0.1667, 0.235], ["N", 0.8333, 0.5, 0.235], ["N", 0.0, 0.8333, 0.235], ["N", 1.0, 0.3333, 0.235], ["H", 0.3333, 1.0, 0.2568], ["H", 0.1667, 0.1667, 0.2568], ["H", 0.3333, 0.5, 0.2568], ["H", 0.5, 0.8333, 0.2568], ["H", 0.6667, 0.6667, 0.2568], ["H", 0.6667, 0.1667, 0.2568], ["H", 0.8333, 0.5, 0.2568], ["H", 0.0, 0.8333, 0.2568], ["H", 1.0, 0.3333, 0.2568], ["O", 0.5776, 0.6793, 0.7956], ["O", 0.1834, 0.8445, 0.6392], ["Sc", 0.7023, 0.1733, 0.8262], ["O", 0.7112, 0.1115, 0.924], ["O", 0.4411, 0.3475, 0.7343], ["Sc", 0.6103, 0.7662, 0.756], ["Sc", 0.4251, 0.5144, 0.7175], ["O", 0.006, 0.6664, 0.9155], ["O", 0.9936, 0.0135, 0.6371], ["O", 0.1308, 0.0721, 0.7505], ["Sc", 0.8124, 0.0065, 0.9366], ["O", 0.8002, 0.7989, 0.6858], ["O", 0.9407, 0.7798, 0.8661], ["O", 0.0014, 0.5205, 0.9596], ["Sc", 0.8359, 0.0031, 0.6631], ["Sc", 0.3359, 0.9933, 0.8851], ["Nb", 0.8194, 0.8565, 0.8727], ["Sc", 0.8418, 0.4899, 0.6604], ["O", 0.3068, 0.8104, 0.911], ["O", 0.1831, 0.331, 0.6344], ["O", 0.3348, 0.6724, 0.6373], ["O", 0.6452, 0.419, 0.796], ["O", 0.4996, 0.0888, 0.8093], ["O", 0.3524, 0.1604, 0.9619], ["O", 0.3283, 0.8317, 0.684], ["O", 0.9464, 0.7588, 0.747], ["Nb", 0.2325, 0.6593, 0.7576], ["O", 0.2706, 0.8396, 0.754], ["Sc", 0.4807, 0.806, 0.8929], ["O", 0.4951, 0.6483, 0.6815], ["O", 0.6674, 0.9905, 0.6829], ["O", 0.748, 0.5384, 0.8536], ["Sc", 0.2408, 0.2053, 0.719], ["O", 0.0418, 0.8988, 0.8041], ["Sc", 0.6741, 0.1607, 0.6647], ["O", 0.0119, 0.1772, 0.686], ["O", 0.1573, 0.9662, 0.9075], ["O", 0.8318, 0.6682, 0.9595], ["O", 0.669, 0.8202, 0.6378], ["O", 0.9545, 0.0142, 0.857], ["O", 0.9625, 0.6355, 0.6882], ["Sc", 0.7942, 0.1029, 0.7633], ["O", 0.0832, 0.5399, 0.7343], ["Sc", 0.921, 0.4265, 0.7637], ["Nb", 0.6749, 0.6686, 0.661], ["Nb", 0.3217, 0.4746, 0.9328], ["O", 0.3023, 0.6599, 0.9618], ["O", 0.5553, 0.1708, 0.7529], ["O", 0.0086, 0.9754, 0.9599], ["O", 0.1861, 0.519, 0.9144], ["Sc", 0.5935, 0.3998, 0.8783], ["O", 0.7651, 0.4543, 0.744], ["O", 0.7999, 0.645, 0.6359], ["Sc", 0.5006, 0.3266, 0.6622], ["Sc", 0.1477, 0.6796, 0.6656], ["O", 0.4803, 0.4041, 0.8422], ["O", 0.2978, 0.1137, 0.8491], ["O", 0.6697, 0.3292, 0.6378], ["Sc", 0.9265, 0.5837, 0.8734], ["O", 0.3888, 0.7785, 0.7979], ["O", 0.3931, 0.2386, 0.7874], ["O", 0.6657, 0.3486, 0.9607], ["O", 0.8939, 0.1499, 0.9643], ["Sc", 0.3296, 0.0023, 0.6663], ["Sc", 0.3202, 0.4969, 0.6557], ["Nb", 0.6788, 0.1813, 0.892], ["Sc", 0.097, 0.9435, 0.8446], ["O", 0.005, 0.5384, 0.636], ["O", 0.05, 0.5559, 0.8501], ["O", 0.2032, 0.3622, 0.9615], ["O", 0.6942, 0.8954, 0.8951], ["O", 0.3366, 0.1686, 0.637], ["O", 0.81, 0.1359, 0.6372], ["O", 0.6699, 0.7447, 0.8462], ["Sc", 0.2136, 0.6927, 0.8324], ["O", 0.1487, 0.8146, 0.96], ["O", 0.1624, 0.4993, 0.6811], ["O", 0.6021, 0.9494, 0.7562], ["O", 0.516, 0.9968, 0.8787], ["O", 0.7897, 0.3915, 0.8974], ["O", 0.6053, 0.2566, 0.85], ["Sc", 0.6433, 0.5603, 0.8228], ["O", 0.8308, 0.9355, 0.7655], ["O", 0.6827, 0.8425, 0.9607], ["O", 0.819, 0.2544, 0.7904], ["O", 0.3928, 0.6443, 0.7456], ["Nb", 0.0315, 0.8583, 0.9342], ["O", 0.344, 0.3545, 0.6824], ["Sc", 0.8176, 0.6331, 0.7163], ["O", 0.1119, 0.5767, 0.7892], ["Nb", 0.9934, 0.9166, 0.7672], ["O", 0.6685, 0.5088, 0.6825], ["O", 0.2107, 0.0687, 0.6882], ["O", 0.7911, 0.1789, 0.8636], ["Nb", 0.5725, 0.3392, 0.7589], ["O", 0.5004, 0.9968, 0.6394], ["Nb", 0.4443, 0.2249, 0.824], ["Sc", 0.8217, 0.4946, 0.9372], ["O", 0.6562, 0.5113, 0.9156], ["O", 0.9113, 0.2686, 0.7386], ["O", 0.8645, 0.3325, 0.6835], ["Nb", 0.1727, 0.6584, 0.9345], ["O", 0.6311, 0.631, 0.7332], ["O", 0.2181, 0.8533, 0.8524], ["O", 0.5028, 0.503, 0.6364], ["O", 0.5101, 0.1745, 0.6816], ["Nb", 0.5396, 0.7913, 0.8215], ["Sc", 0.1624, 0.1631, 0.6568], ["Sc", 0.4539, 0.9796, 0.7724], ["O", 0.6687, 0.9739, 0.8169], ["Nb", 0.0299, 0.3433, 0.7028], ["O", 0.1955, 0.3609, 0.7248], ["Sc", 0.4895, 0.8328, 0.6651], ["Sc", 0.6578, 0.6705, 0.9368], ["O", 0.3566, 0.358, 0.9122], ["Sc", 0.4835, 0.3055, 0.9384], ["O", 0.8569, 0.8319, 0.9153], ["O", 0.4792, 0.652, 0.9176], ["O", 0.4071, 0.7244, 0.8525], ["O", 0.5031, 0.2058, 0.9024], ["O", 0.4917, 0.503, 0.9604]]}, "definitions": "The barrier for holes is the channel's valence edge less the insulator's, and that for electrons is the insulator's conduction edge less the channel's. By our own rule, the glass's valence edge passes over one filled level for every 20 anions, which in oxides usually puts it 0.2 to 0.7 eV under the highest, and with nitrogen can put it further. Its conduction edge passes over up to as many empty levels that are spread over fewer than ten atoms.", "run_times": ["r²SCAN and HSE06 on the channel's crystal (4 atoms): 11 s on 16 vCPUs (Intel Xeon).", "melt, quench and vibrations of the glass with PET-MAD, 6 runs (101 atoms): 1,791 to 2,035 s each on 4 vCPUs (AMD EPYC).", "r²SCAN relaxation of the glass in the DFT code, 6 runs (101 atoms): 154 to 974 s each on 16 vCPUs (AMD EPYC, Intel Xeon).", "levels of the glass in the DFT code, once with HSE06 and twice with dielectric-dependent PBE0, 6 runs (101 atoms): 238 to 1,320 s each on 16 vCPUs (AMD EPYC, Intel Xeon).", "melt and quench of the insulator on the channel with PET-MAD, 10 runs (289 atoms): 1,295 to 3,880 s each on 16 vCPUs (AMD EPYC).", "r²SCAN relaxation of the stack in the DFT code, 10 runs (379 atoms): 426 to 874 s each on 16 vCPUs (AMD EPYC, Intel Xeon)."]}